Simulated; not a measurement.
{"series": "Loss of an alkene from X in BH2X, in the gas", "what_changes": "the ligand X", "about": "These values are gathered from the members' own records, and the series may have further members that aren't given here. A pair of members is compared in the methods that have both. The methods disagree on it if two put it in opposite orders, each by more than any stated margin, and it's otherwise too close to tell if one is within that margin. Signs are counted likewise. A percentage is null where the mean size is within the margin. Agreement between methods doesn't show that they're right.", "quantities": [{"quantity": "the reaction's enthalpy at 298 K, in kJ/mol", "methods_and_checks": ["Single points, in Gaussian bases, on PBE0-D3(BJ) structures, with shared vibrational and spin–orbit terms. CCSD(T) is in a triple-zeta basis, with MP2's correction to quadruple zeta. A member may never have been made. The check that follows covers only the members that are marked as within it. On 16 measured enthalpies of reductive elimination (of H2, CH4, SiH4 or a halogen, mostly from groups 13 and 14), ωB97M-V is off by a mean of 11 kJ/mol (3.7%), and passes the marks that were set beforehand."], "members": [{"member": "BH2(NHtBu) (X = NHtBu, tert-butylamido)", "ωB97M-V": 67.2, "PBE0-D3(BJ)": 73.3, "r²SCAN-D4": 67.0, "ωB97M(2)": 70.5, "CCSD(T)": 67.8}, {"member": "BH2(NEtMe) (X = NEtMe, ethylmethylamido)", "ωB97M-V": 81.0, "PBE0-D3(BJ)": 93.9, "r²SCAN-D4": 85.5, "ωB97M(2)": 84.1, "CCSD(T)": 79.3}, {"member": "BH2(NEt2) (X = NEt2, diethylamido)", "ωB97M-V": 77.8, "PBE0-D3(BJ)": 90.2, "r²SCAN-D4": 81.5, "ωB97M(2)": 80.8, "CCSD(T)": 76.3}, {"member": "BH2(NiPr2) (X = NiPr2, diisopropylamido)", "ωB97M-V": 68.0, "PBE0-D3(BJ)": 74.9, "r²SCAN-D4": 67.2, "ωB97M(2)": 70.6, "CCSD(T)": 67.9}, {"member": "BH2(OEt) (X = OEt, ethoxo)", "ωB97M-V": 64.0, "PBE0-D3(BJ)": 76.2, "r²SCAN-D4": 70.5, "ωB97M(2)": 65.6, "CCSD(T)": 59.0}, {"member": "BH2(OiPr) (X = OiPr, isopropoxo)", "ωB97M-V": 69.3, "PBE0-D3(BJ)": 77.3, "r²SCAN-D4": 73.6, "ωB97M(2)": 71.5, "CCSD(T)": 66.0}, {"member": "BH2(OtBu) (X = OtBu, tert-butoxo)", "ωB97M-V": 65.0, "PBE0-D3(BJ)": 68.0, "r²SCAN-D4": 66.6, "ωB97M(2)": 66.7, "CCSD(T)": 62.3}], "agreement": {"margin": 4.0, "all methods": {"on_each_member's_sign": {"agree": 7, "disagree": 0}, "on_each_pair's_order": {"agree": 10, "disagree": 0, "too_close_to_tell": 11}}, "PBE0-D3(BJ) against ωB97M-V": {"on_each_member's_sign": {"agree": 7, "disagree": 0}, "on_each_pair's_order": {"agree": 11, "disagree": 0, "too_close_to_tell": 10}, "mean_difference": 8.79, "mean_absolute_difference_as_percent_of_the_mean_size": 12.5, "mean_absolute_difference_in_changes_between_members_as_percent_of_their_mean_size": 60.5}, "r²SCAN-D4 against ωB97M-V": {"on_each_member's_sign": {"agree": 7, "disagree": 0}, "on_each_pair's_order": {"agree": 11, "disagree": 0, "too_close_to_tell": 10}, "mean_difference": 2.8, "mean_absolute_difference_as_percent_of_the_mean_size": 4.4, "mean_absolute_difference_in_changes_between_members_as_percent_of_their_mean_size": 43.2}, "ωB97M(2) against ωB97M-V": {"on_each_member's_sign": {"agree": 7, "disagree": 0}, "on_each_pair's_order": {"agree": 12, "disagree": 0, "too_close_to_tell": 9}, "mean_difference": 2.5, "mean_absolute_difference_as_percent_of_the_mean_size": 3.6, "mean_absolute_difference_in_changes_between_members_as_percent_of_their_mean_size": 11.1}, "CCSD(T) against ωB97M-V": {"on_each_member's_sign": {"agree": 7, "disagree": 0}, "on_each_pair's_order": {"agree": 11, "disagree": 0, "too_close_to_tell": 10}, "mean_difference": -1.96, "mean_absolute_difference_as_percent_of_the_mean_size": 3.0, "mean_absolute_difference_in_changes_between_members_as_percent_of_their_mean_size": 31.0}}}, {"quantity": "the saddle point's enthalpy over the separate reactants at 298 K, in kJ/mol", "methods_and_checks": ["Single points, in Gaussian bases, on PBE0-D3(BJ) structures, with shared vibrational and spin–orbit terms. CCSD(T) is in a triple-zeta basis, with MP2's correction to quadruple zeta. A member may never have been made. The check that follows covers only the members that are marked as within it. A check on 9 measured activation energies (of β-hydride elimination from alkyls of B, Al and Ga, and of the decay of SiH4, Si2H6 and GeH4) missed its marks, as only 5 gave a saddle in PBE0. With ωB97M-V added for such saddles, 9 of the same cases give one, and ωB97M-V is off by a mean of 10 kJ/mol (6.3%), and most on Si2H6, whose saddle lies under its products. Its changes between like molecules are 83% off, and too few are clear for a verdict."], "members": [{"member": "BH2(NHtBu) (X = NHtBu, tert-butylamido)", "ωB97M-V": 333.2, "PBE0-D3(BJ)": 323.8, "r²SCAN-D4": 306.9, "ωB97M(2)": 340.8, "CCSD(T)": 344.0}, {"member": "BH2(NEtMe) (X = NEtMe, ethylmethylamido)", "ωB97M-V": 364.9, "PBE0-D3(BJ)": 356.0, "r²SCAN-D4": 340.3, "ωB97M(2)": 370.5, "CCSD(T)": 370.5}, {"member": "BH2(NEt2) (X = NEt2, diethylamido)", "ωB97M-V": 361.6, "PBE0-D3(BJ)": 352.7, "r²SCAN-D4": 336.4, "ωB97M(2)": 366.6, "CCSD(T)": 366.6}, {"member": "BH2(NiPr2) (X = NiPr2, diisopropylamido)", "ωB97M-V": 345.6, "PBE0-D3(BJ)": 333.8, "r²SCAN-D4": 315.9, "ωB97M(2)": 350.2, "CCSD(T)": 351.7}, {"member": "BH2(OEt) (X = OEt, ethoxo)", "ωB97M-V": 264.6, "PBE0-D3(BJ)": 258.9, "r²SCAN-D4": 240.1, "ωB97M(2)": 268.6, "CCSD(T)": 270.8}, {"member": "BH2(OiPr) (X = OiPr, isopropoxo)", "ωB97M-V": 250.7, "PBE0-D3(BJ)": 241.6, "r²SCAN-D4": 222.3, "ωB97M(2)": 255.6, "CCSD(T)": 258.9}, {"member": "BH2(OtBu) (X = OtBu, tert-butoxo)", "ωB97M-V": 231.0, "PBE0-D3(BJ)": 219.3, "r²SCAN-D4": 200.1, "ωB97M(2)": 236.1, "CCSD(T)": 242.0}], "agreement": {"margin": 4.0, "all methods": {"on_each_member's_sign": {"agree": 7, "disagree": 0}, "on_each_pair's_order": {"agree": 20, "disagree": 0, "too_close_to_tell": 1}}, "PBE0-D3(BJ) against ωB97M-V": {"on_each_member's_sign": {"agree": 7, "disagree": 0}, "on_each_pair's_order": {"agree": 20, "disagree": 0, "too_close_to_tell": 1}, "mean_difference": -9.36, "mean_absolute_difference_as_percent_of_the_mean_size": 3.0, "mean_absolute_difference_in_changes_between_members_as_percent_of_their_mean_size": 3.5}, "r²SCAN-D4 against ωB97M-V": {"on_each_member's_sign": {"agree": 7, "disagree": 0}, "on_each_pair's_order": {"agree": 20, "disagree": 0, "too_close_to_tell": 1}, "mean_difference": -27.1, "mean_absolute_difference_as_percent_of_the_mean_size": 8.8, "mean_absolute_difference_in_changes_between_members_as_percent_of_their_mean_size": 4.6}, "ωB97M(2) against ωB97M-V": {"on_each_member's_sign": {"agree": 7, "disagree": 0}, "on_each_pair's_order": {"agree": 20, "disagree": 0, "too_close_to_tell": 1}, "mean_difference": 5.26, "mean_absolute_difference_as_percent_of_the_mean_size": 1.7, "mean_absolute_difference_in_changes_between_members_as_percent_of_their_mean_size": 1.8}, "CCSD(T) against ωB97M-V": {"on_each_member's_sign": {"agree": 7, "disagree": 0}, "on_each_pair's_order": {"agree": 20, "disagree": 0, "too_close_to_tell": 1}, "mean_difference": 7.56, "mean_absolute_difference_as_percent_of_the_mean_size": 2.5, "mean_absolute_difference_in_changes_between_members_as_percent_of_their_mean_size": 4.3}}}]}